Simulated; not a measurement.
{"formula": "Si3N4", "space_group": "Fd-3m", "property": "surface energy and band edges", "of": {"face": "(1 1 1)", "termination": "half a plane of Si, with Si at 0.56 Å and 4 N at 1.17 Å beneath it as cut"}, "method": {"name": "r²SCAN on a slab, with HSE06 for the band edges that are marked so", "program": "dft", "known_error": "In our tests on ten faces, ionisation energies were on average 0.4 eV off in HSE06 and 0.8 in r²SCAN, and up to 1.1 and 1.7 too low (MgO), and seven faces' affinities 0.3 and 0.4 eV off on average, and up to 0.9 and 1.2; the surface energy is untested."}, "notes": ["The band edges given are the crystal's own.", "Broken Si–N bonds may be left dangling, and a face that rebonds can have a far lower energy and other band edges.", "The surface stress is rough: in our test on one face of a metal, it went from 0.8 to 1.9 N/m with the mesh and the thickness.", "The cut leaves half of one plane on each side, and a face that ends in a whole plane can have very different values.", "The cut breaks 19.3 Si–N (1.77 to 1.88 Å) bonds per nm², for the two new faces together.", "The slab is bare and stoichiometric. A learned potential (PET-OMat) chose its cut and starting positions, from which r²SCAN relaxed it, with its middle held. A reconstruction may have been missed.", "The remaining notes are on the crystal's structure and ground state.", "The gap in r²SCAN is typically 20 to 30% too narrow, by our tests."], "caution": "Some of these results are doubtful; see the notes after them.", "values": {"surface_energy_J_per_m2": 3.89, "ionisation_energy_eV": 6.08, "electron_affinity_eV": 2.05, "ionisation_energy_hse06_eV": 6.39, "electron_affinity_hse06_eV": 1.63, "work_function_eV": 5.47, "gap_at_face_eV": 0.0, "tensile_surface_stress_averaged_over_directions_N_per_m": -3.9, "outer_atoms_move_out_from_slab_middle_A": {"Si": -0.04}}, "measured": ["Measured on Si3N4 (amorphous): electron affinity 2 eV.", "Measured on Si3N4 (amorphous): electron affinity 2.1 eV.", "Measured on Si3N4 (phase not stated): mean surface energy 1.8 J/m² (powder, clean, not oxidised).", "Measured on Si3N4 (phase not stated): mean surface energy 1.8 J/m² (clean powder surface)."], "structure": {"origin_choice": 2, "cell": {"a": 7.73}, "sites": [["Si", "8a", 0.125, 0.125, 0.125], ["Si", "16d", 0.5, 0.5, 0.5], ["N", "32e", 0.2574, 0.2574, 0.2574]], "relaxed_in": "r²SCAN", "starting_structure": "a calculated one from the Open Quantum Materials Database", "slab": {"atoms": 140, "thickness_A": 22.3, "surface_cell": {"a": 5.47, "b": 9.47, "gamma": 90.0}}}, "ground_state": {"method": "r²SCAN", "program": "dft", "energy_above_hull_meV_per_atom": 161, "magnetic_order": "none"}, "notes_on_the_results": {"notes": ["The face has states of its own at the Fermi level. Moments or a larger reconstruction could open a gap and lower the energy.", "HSE06 was run on a mesh that is coarse for a slab with no gap, so its band edges are less sure.", "The remaining notes are on the crystal's structure and ground state.", "The crystal lies 161 meV per atom above another structure of this formula, a measured one (COD 2102550) in space group P6_3/m."]}, "run_times": {"this_property": ["The learned potential PET-OMat, first guess at the structure, which DFT may not use (14 atoms): 9 s on 4 vCPUs (AMD EPYC).", "The learned potential PET-OMat, screening and relaxations of candidate slabs, 3 runs (at most 128 atoms): from 2.2 min (1 face) to 4.9 min (8 faces) on 16 vCPUs (AMD EPYC), summing to 9.5 min.", "r²SCAN single point, 17 runs: from 13 s (70 atoms, 16 k-points, cell with vacuum) to 3.5 min (112 atoms, 60 k-points, cell with vacuum) on 16 vCPUs (AMD EPYC), summing to 21 min.", "r²SCAN single point, 5 runs (14 atoms): from 6 s (96 k-points) to 48 s (1,700 k-points) on 4 vCPUs (AMD EPYC), summing to 2.0 min.", "r²SCAN single point, 4 runs: from 5 s (14 atoms, 112 k-points) to 2.0 min (14 atoms, 1,680 k-points) on 4 vCPUs, summing to 3.3 min.", "r²SCAN relaxation in a fixed cell, 7 runs (cell with vacuum): from 25 s (84 atoms, 6 k-points, 7 steps) to 2.6 min (112 atoms, 28 k-points, 6 steps) on 16 vCPUs (AMD EPYC), summing to 7.8 min.", "HSE06 single point with band energies (14 atoms, 4×4×4 k-mesh, bands at 1 k-point): 16 s on 16 vCPUs (Intel Xeon).", "r²SCAN single point with band energies (14 atoms, 4×4×4 k-mesh, bands at 1 k-point): 4 s on 4 vCPUs (AMD EPYC).", "r²SCAN single point with band energies (140 atoms, 16 k-points, bands at 16 k-points, cell with vacuum): 90 s on 16 vCPUs (AMD EPYC).", "HSE06 single point, 3 runs (cell with vacuum): from 2.1 min (84 atoms, 9 k-points) to 2.9 min (84 atoms, 12 k-points) on 16 vCPUs (AMD EPYC), summing to 7.3 min.", "r²SCAN relaxation in a fixed cell (84 atoms, 9 k-points, cell with vacuum, 11 steps): 35 s on 16 vCPUs (AMD EPYC).", "Together these used 13 vCPU-hours.", "These runs were for 6 cuts of its faces together."]}}